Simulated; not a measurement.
{"formula": "MoAl3", "space_group": "C2/m", "property": "orbital make-up of the electronic states", "method": {"name": "r²SCAN, with Löwdin's projections of the states", "program": "our DFT code", "known_error": "In our tests on 61 crystals, our DFT code and VASP agreed within 0.05 eV on a centre and 1 point on a share nine times in ten, but another choice of orbitals often changes a share by 10 to 60% of itself, and typically moves a centre by 0.1 eV, or by 0.3 for an early metal's d and 0.7 for a metal's p."}, "notes": ["Our DFT code projects the states on free atoms' orbitals, made orthogonal by Löwdin's method, and our own script averages over energy, so counts and shares are approximate.", "A shell's centre is the mean energy of the middle 80% of its filled states, over all its element's atoms, and its marks are the means around their 10% and 90% points. Its count includes its share of the bonds, so a formally empty shell has one too.", "Energies are from the Fermi level, and states are counted down to −17 eV. A shell may have gaps between its marks, so its centre is a mean and needn't be a level. Weight in a distant band can pull a mark far out, and the centre too.", "Densities of states are of both spins, and are converged to about 5%, except beside narrow peaks and in dips. Those at the Fermi level are averaged over about 0.1 eV, so beside a steep edge they take in its tail.", "The rest of the states lies in shells that aren't named, such as most elements' outer s, or in no orbital, as between the atoms. Most metals' empty p shells aren't projected on, so their neighbours' counts and shares take in part of that weight.", "The remaining notes are on the crystal's structure and ground state.", "A measured crystal that otherwise matches it is reported with a distortion to a lower symmetry, which the calculated one lacks."], "caution": "The crystal's structure or ground state is in some doubt; see the notes after the results.", "structure": {"cell": {"a": 16.374, "b": 3.585, "c": 8.345, "beta": 102.07}, "sites": [["Mo", "4i", 0.0734, 0, 0.1788], ["Mo", "4i", 0.3048, 0, 0.272], ["Al", "4i", 0.0655, 0, 0.6776], ["Al", "4i", 0.1875, 0, 0.9698], ["Al", "4i", 0.1889, 0, 0.4799], ["Al", "4i", 0.3124, 0, 0.7795], ["Al", "4i", 0.4343, 0, 0.5798], ["Al", "4i", 0.4401, 0, 0.0842]], "relaxed_in": "r²SCAN", "starting_structure": "a measured one from the Crystallography Open Database"}, "values": {"filled_shells": {"Mo 4d": {"electrons_per_atom": 5.8, "centre_eV": -2.21, "lower_mark_eV": -5.1, "upper_mark_eV": -0.7}, "Al 3p": {"electrons_per_atom": 2.1, "centre_eV": -4.03, "lower_mark_eV": -8.2, "upper_mark_eV": -1.2}}, "states_at_the_fermi_level_per_eV_per_atom": 0.025, "mean_states_per_eV_per_atom_in_ranges_from_the_fermi_level": {"−1.5 to 0 eV": 0.51, "−0.3 to 0 eV": 0.15, "0 to 0.3 eV": 0.02, "0 to 1.5 eV": 0.33}, "shares_at_the_fermi_level_percent": {"Al 3p": 45, "Mo 4d": 38, "the rest": 17}, "states_at_the_fermi_level_per_eV_per_atom_of_its_element": {"Mo 4d": 0.037, "Al 3p": 0.015}}, "ground_state": {"method": "r²SCAN", "program": "our DFT code", "energy_above_hull_meV_per_atom": 0, "magnetic_order": "none"}, "notes_on_the_results": {"notes": ["Within 1.5 eV of the Fermi level the density of states, per eV and atom and averaged over about 0.1 eV, is highest (0.86) at −1.40 eV. Within 1.5 eV of the Fermi level it is lowest (0.016) at +0.10 eV.", "The remaining notes are on the crystal's structure and ground state.", "The crystal's relaxation began in space group Cm with 16 atoms in the primitive cell, and ended within 0.03 Å of the higher symmetry of space group C2/m.", "An estimate puts this formula's other structure higher. It rests on a stored DFT result in VASP's r²SCAN, shifted by a fit to the scale of our DFT code's r²SCAN. Only the shift depends on a structure that a learned potential relaxed.", "The ground state's bands, in r²SCAN, touch or overlap only slightly, and that functional can close a real gap."]}, "run_times": {"this_property": ["Our DFT code, r²SCAN single point with density of states (16 atoms, 500 k-points, 2,888-point k-mesh for the density of states): 49 s on 16 vCPUs (AMD EPYC)."]}}